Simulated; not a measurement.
{"formula": "CaIrGa4", "space_group": "Cmcm", "property": "orbital make-up of the electronic states", "method": {"name": "r²SCAN, with Löwdin's projections of the states", "program": "our DFT code", "known_error": "In our tests on 61 crystals, our DFT code and VASP agreed within 0.05 eV on a centre and 1 point on a share nine times in ten, but another choice of orbitals often changes a share by 10 to 60% of itself, and typically moves a centre by 0.1 eV, or by 0.3 for an early metal's d and 0.7 for a metal's p."}, "notes": ["Our DFT code projects the states on free atoms' orbitals, made orthogonal by Löwdin's method, and our own script averages over energy, so counts and shares are approximate.", "A shell's centre is the mean energy of the middle 80% of its filled states, over all its element's atoms, and its marks are the means around their 10% and 90% points. Its count includes its share of the bonds, so a formally empty shell has one too.", "Energies are from the Fermi level, and states are counted down to −12 eV, or −17 for Ga 4s and Ga 4p. A shell may have gaps between its marks, so its centre is a mean and needn't be a level. Weight in a distant band can pull a mark far out, and the centre too.", "Densities of states are of both spins, and are converged to about 5%, except beside narrow peaks and in dips. Those at the Fermi level are averaged over about 0.1 eV, so beside a steep edge they take in its tail.", "The rest of the states lies in shells that aren't named, such as most elements' outer s, or in no orbital, as between the atoms. Most metals' empty p shells aren't projected on, so their neighbours' counts and shares take in part of that weight.", "The empty d shell of Ca is projected on for the shares, and not for the counts.", "The d shell of Ca is wide enough to take in part of the neighbours' states, so its weight at the Fermi level can be too high.", "These states are calculated without spin–orbit coupling, which would split Ir 5d."], "values": {"filled_shells": {"Ir 5d": {"electrons_per_atom": 8.2, "centre_eV": -2.87, "lower_mark_eV": -5.1, "upper_mark_eV": -1.2}, "Ga 4s": {"electrons_per_atom": 1.2, "centre_eV": -6.21, "lower_mark_eV": -9.5, "upper_mark_eV": -2.0}, "Ga 4p": {"electrons_per_atom": 2.1, "centre_eV": -3.33, "lower_mark_eV": -7.9, "upper_mark_eV": -0.5}}, "states_at_the_fermi_level_per_eV_per_atom": 0.36, "mean_states_per_eV_per_atom_in_ranges_from_the_fermi_level": {"−1.5 to 0 eV": 0.47, "−0.3 to 0 eV": 0.43, "0 to 0.3 eV": 0.32, "0 to 1.5 eV": 0.28}, "shares_at_the_fermi_level_percent": {"Ga 4p": 54, "Ir 5d": 18, "Ca 3d": 14, "Ga 4s": 9, "the rest": 5}, "states_at_the_fermi_level_per_eV_per_atom_of_its_element": {"Ca 3d": 0.3, "Ir 5d": 0.39, "Ga 4s": 0.047, "Ga 4p": 0.29}}, "structure": {"cell": {"a": 4.198, "b": 15.645, "c": 6.679}, "sites": [["Ca", "4c", 0, 0.3746, 0.25], ["Ir", "4c", 0, 0.7212, 0.25], ["Ga", "4a", 0, 0, 0], ["Ga", "4c", 0, 0.5638, 0.25], ["Ga", "8f", 0, 0.1815, 0.0493]], "relaxed_in": "r²SCAN", "starting_structure": "a calculated one from the Alexandria database"}, "ground_state": {"method": "r²SCAN", "program": "our DFT code", "energy_above_hull_meV_per_atom": 76, "magnetic_order": "none"}, "notes_on_the_results": {"notes": ["Within 1.5 eV of the Fermi level the density of states, per eV and atom and averaged over about 0.1 eV, is highest (0.54) at the lower end of that range. Within 1.5 eV of the Fermi level it is lowest (0.22) at +1.25 eV.", "The remaining notes are on the crystal's structure and ground state.", "Another structure of this formula, one built by analogy with a form of CaIrIn₄, in space group Pmma, lies 34 meV per atom below the crystal."]}, "run_times": {"this_property": ["Our DFT code, r²SCAN single point with density of states, 2 runs (12 atoms, 486 k-points, 2,560-point k-mesh for the density of states): 1.7 min each on 16 vCPUs (Intel Xeon).", "Of these, the runs added for the analysis of the shells (methods run: r²SCAN) used 28 vCPU-minutes.", "Of these, the runs added for the analysis of the Fermi level (methods run: r²SCAN) used 27 vCPU-minutes.", "A calculation may also rest on runs that weren't added for it."]}}